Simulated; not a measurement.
{"formula": "MgCr2O6", "space_group": "Amm2", "property": "infrared spectrum", "method": {"name": "r²SCAN+U (U = 1 eV on Cr), from the harmonic vibrations at Γ and the Born charges, with those charges from Berry phases, and with the electronic permittivity in HSE06", "program": "dft", "known_error": "In our tests of r²SCAN on 200 measured infrared and Raman lines of 41 crystals, half of the frequencies were within 1.6% and nine in ten within 7%, soft ones worst, but no intensity was compared with a measurement; none of those tests was on a magnet."}, "notes": ["In our tests HSE06's electronic permittivity was 5% below the measured one in MnO, and 7 to 25% below PBEsol+U's in four oxides.", "By symmetry, the optical modes are 3A2, seen in Raman spectra alone; and 7A1 + 7B1 + 7B2, seen in both Raman and infrared spectra.", "Only a few kinds of bond are examined in naming a mode's motion, so it may also stretch others.", "The lines are at their harmonic, transverse frequencies. Stability away from Γ wasn't calculated. Intensities are areas, averaged over directions and for a mole of the formula as it's written. A relative one has the largest as 100, and is null where symmetry forbids the line. Brackets give the direction of the field that is absorbed. Only the main shares of the kinetic energy are given.", "The remaining notes are on the crystal's structure and ground state.", "In our tests on oxides, the gap in r²SCAN with a U missed measured ones by 0.5 eV on average, and was about as often too wide as too narrow.", "r²SCAN+U can choose the wrong magnetic order, or give one to a crystal that really has none."], "caution": "The crystal's structure or ground state is in some doubt; see the notes after the results.", "values": {"infrared_active_lines": 21, "strongest_line_cm-1": 550, "its_intensity_km_per_mol": 2458, "total_intensity_km_per_mol": 5900, "highest_polar_longitudinal_frequency_cm-1": 1115, "lines": [{"frequency_cm-1": 60, "symmetry": "B2 (∥ b)", "relative_intensity": 0, "raman_active": true, "kinetic_energy": "O 86%"}, {"frequency_cm-1": 135, "symmetry": "B1 (∥ a)", "relative_intensity": 0, "raman_active": true, "kinetic_energy": "O 90%"}, {"frequency_cm-1": 207, "symmetry": "A2", "relative_intensity": null, "raman_active": true, "kinetic_energy": "O 100%"}, {"frequency_cm-1": 213, "symmetry": "B1 (∥ a)", "relative_intensity": 0, "raman_active": true, "kinetic_energy": "O 89%"}, {"frequency_cm-1": 238, "symmetry": "B2 (∥ b)", "relative_intensity": 0, "raman_active": true, "kinetic_energy": "O 92%"}, {"frequency_cm-1": 256, "symmetry": "A1 (∥ c)", "relative_intensity": 2, "raman_active": true, "kinetic_energy": "Cr 49%, Mg 31%, O 20%"}, {"frequency_cm-1": 282, "symmetry": "B1 (∥ a)", "relative_intensity": 0, "raman_active": true, "kinetic_energy": "Mg 65%, Cr 18%, O 17%"}, {"frequency_cm-1": 308, "symmetry": "B2 (∥ b)", "relative_intensity": 2, "raman_active": true, "kinetic_energy": "O 66%, Cr 25%"}, {"frequency_cm-1": 346, "symmetry": "B1 (∥ a)", "relative_intensity": 0, "raman_active": true, "kinetic_energy": "O 93%"}, {"frequency_cm-1": 356, "symmetry": "B2 (∥ b)", "relative_intensity": 0, "raman_active": true, "kinetic_energy": "Cr 54%, O 42%"}, {"frequency_cm-1": 367, "symmetry": "A1 (∥ c)", "relative_intensity": 10, "raman_active": true, "kinetic_energy": "Mg 58%, Cr 27%, O 15%"}, {"frequency_cm-1": 411, "symmetry": "B2 (∥ b)", "relative_intensity": 13, "raman_active": true, "kinetic_energy": "Mg 69%, O 23%"}, {"frequency_cm-1": 449, "symmetry": "A1 (∥ c)", "relative_intensity": 0, "raman_active": true, "kinetic_energy": "O 82%, Cr 18%"}, {"frequency_cm-1": 469, "symmetry": "B1 (∥ a)", "relative_intensity": 32, "raman_active": true, "kinetic_energy": "Cr 65%, O 32%"}, {"frequency_cm-1": 498, "symmetry": "A2", "relative_intensity": null, "raman_active": true, "kinetic_energy": "O 100%", "motion": "stretches Cr–O"}, {"frequency_cm-1": 518, "symmetry": "A2", "relative_intensity": null, "raman_active": true, "kinetic_energy": "O 100%", "motion": "stretches Cr–O"}, {"frequency_cm-1": 550, "symmetry": "B1 (∥ a)", "relative_intensity": 100, "raman_active": true, "kinetic_energy": "O 59%, Cr 35%", "motion": "stretches Cr–O"}, {"frequency_cm-1": 643, "symmetry": "B2 (∥ b)", "relative_intensity": 0, "raman_active": true, "kinetic_energy": "O 87%", "motion": "stretches Cr–O"}, {"frequency_cm-1": 699, "symmetry": "B2 (∥ b)", "relative_intensity": 25, "raman_active": true, "kinetic_energy": "O 61%, Cr 39%", "motion": "stretches Cr–O"}, {"frequency_cm-1": 709, "symmetry": "B1 (∥ a)", "relative_intensity": 0, "raman_active": true, "kinetic_energy": "O 77%, Cr 23%", "motion": "stretches Cr–O"}, {"frequency_cm-1": 722, "symmetry": "A1 (∥ c)", "relative_intensity": 2, "raman_active": true, "kinetic_energy": "O 93%", "motion": "stretches Cr–O"}, {"frequency_cm-1": 761, "symmetry": "A1 (∥ c)", "relative_intensity": 0, "raman_active": true, "kinetic_energy": "O 97%", "motion": "stretches Cr–O"}, {"frequency_cm-1": 1000, "symmetry": "A1 (∥ c)", "relative_intensity": 44, "raman_active": true, "kinetic_energy": "O 76%, Cr 24%", "motion": "stretches Cr–O"}, {"frequency_cm-1": 1088, "symmetry": "A1 (∥ c)", "relative_intensity": 7, "raman_active": true, "kinetic_energy": "O 74%, Cr 26%", "motion": "stretches Cr–O"}]}, "structure": {"cell": {"a": 5.06, "b": 5.399, "c": 9.589}, "sites": [["Mg", "2a", 0, 0, 0], ["Cr", "2a", 0, 0, 0.3749], ["Cr", "2b", 0.5, 0, 0.5066], ["O", "2a", 0, 0, 0.2071], ["O", "2b", 0.5, 0, 0.668], ["O", "8f", 0.2429, 0.2186, 0.4438]], "relaxed_in": "r²SCAN+U (U = 1 eV on Cr)", "starting_structure": "a calculated one from the Alexandria database"}, "ground_state": {"method": "r²SCAN+U", "program": "dft", "energy_above_hull_meV_per_atom": 84, "magnetic_order": "ferromagnetic", "kind_of_order_is_decided_in_this_method": false}, "notes_on_the_results": {"notes": ["The Born charges, as means over directions and each element's atoms, are 2.42 for Mg, 3.22 for Cr and −1.48 for O. A line's dipole needn't follow from the mean Born charges, since their principal values run from 1.72 to 3.08 for Mg, from 1.67 to 5.73 for Cr and from −3.47 to −0.25 for O.", "The remaining notes are on the crystal's structure and ground state.", "The magnetic order is undecided, since the lowest states are too close to rank with confidence.", "The gap depends on the order: in r²SCAN+U and on the same k-points, another state, with opposed spins and no net moment, has a gap that is 0.15 eV wider."]}, "run_times": {"this_property": ["r²SCAN+U finite-difference Γ-point phonons with their ground state (9 atoms, 120 k-points, spin-polarised): 91 s on 16 vCPUs (AMD EPYC).", "r²SCAN+U single point with Berry-phase polarisation, 11 runs (9 atoms, 6×6×6 k-mesh, spin-polarised): 17 to 27 s each on 4 vCPUs (AMD EPYC), summing to 4.1 min.", "r²SCAN+U single point with Berry-phase polarisation, 11 runs (9 atoms, 6×6×6 k-mesh, spin-polarised): 14 to 21 s each on 16 vCPUs (AMD EPYC), summing to 3.1 min.", "HSE06 single point (9 atoms, 36 k-points, spin-polarised): 56 s on 16 vCPUs (Intel Xeon).", "HSE06 DFPT permittivity and Born charges with their ground state (9 atoms, 36 k-points, further k-points of its own for the field's response, spin-polarised): 2.6 min on 16 vCPUs (Intel Xeon).", "Together these used 2.5 vCPU-hours."]}}